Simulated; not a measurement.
{"material": "amorphous SiO₂/largely crystalline HfO₂ with an oxide layer of 75% Sn and 25% Sr", "family": "dipole layers between amorphous silica and largely crystalline hafnia", "design": {"dopant": "Sr", "codopant": "Sn", "share": 75}, "added_cations_1e14_per_cm2": {"Sn": 5.44, "Sr": 1.81}, "method": "Learned potentials made this structure. NEP89 quenched the two films, and PET-MAD relaxed them, and then, with every mass set to 25 u, melted the middle of the stack at 5000 K, held it at 3200 K for 4.5 ps, cooled it to 1400 K in 9 ps and then to 100 K, and relaxed it. r²SCAN at 500 eV (PAW, Γ point, dipole correction) then relaxed it for up to 12 steps, towards 0.12 eV/Å. Atoms tagged 0 stayed where the potentials put them, and those tagged 2 moved as one body. The undoped stacks' and crystalline oxides' values were calculated beforehand in the DFT code, with the same PAW files. A threshold shift is the vacuum step of a blank, which is the same stack with a layer of HfO₂, less this stack's.", "check_against_measurements": "This method missed its check: for six elements, differences between mean shifts were 0.32 V off, where 0.25 was allowed and predicting no change gives 0.44. That supports a large change's direction, and not its size. The other quantities are unchecked. No measured shift was compared for Sn. Measured with Sr alone, in other stacks: the most negative of five caps of unknown dose (Kirsch et al., Applied Physics Letters, 2008), whose shifts were 0.25 to 0.6 V in size (Sivasubramani et al., VLSI Symposium 2007).", "limits": "There is no silicon channel, gate metal or fixed charge, and the layer was put at the interface by hand. The potentials have no explicit long-range electrostatics. PET-MAD's energies favour large dipoles more than r²SCAN's do, so it probably exaggerates differences between layers. The slab's free faces can set its gap. The melt's height is fixed by an assumed volume for each oxide, which the added thickness mostly repeats.", "note": "This is one small glass. Its step scatters from glass to glass by 0.6 to 1.2 V, depending on the layer, so only the mean of many is a prediction. A state's shares are as the DFT code divides it among the atoms, and another division would give other shares.", "zero_of_the_shifts": "The blank only adds HfO₂ to HfO₂, which should shift nothing, yet its vacuum step lies 0.26 ± 0.05 V from that of the stack with no layer, for an unknown cause. So the zero of these shifts is unsure by about that much, and those from the blank were mostly more negative than the measured ones.", "threshold_shift_of_all_cells_V": {"mean": -0.288, "standard_error": 0.073, "cells": 123, "mean_from_the_stack_with_no_layer": -0.022}, "r2SCAN": {"vacuum_step_hafnia_less_silica_eV": -1.556, "slab_gap_eV": 3.292, "highest_filled_state_shares": {"O": 0.97, "Si": 0.02, "Hf": 0.0, "Sn": 0.01, "Sr": 0.0}, "lowest_empty_state_shares": {"O": 0.57, "Si": 0.04, "Hf": 0.07, "Sn": 0.33, "Sr": 0.01}, "threshold_shift_V": 0.012, "largest_force_left_eV_per_angstrom": 0.168, "dopants": {"Sn": {"effective_coordination_number": 5.12, "oxygen_bond_angstrom": 2.043, "share_of_its_oxygens_on_Si": 0.46, "share_of_its_oxygens_on_Hf": 0.5}, "Sr": {"effective_coordination_number": 6.62, "oxygen_bond_angstrom": 2.598, "share_of_its_oxygens_on_Si": 0.54, "share_of_its_oxygens_on_Hf": 0.38}}, "Si_O_Si_bridges": 39, "oxygens_on_one_Si": 18, "O_O_bonds": 0}, "structure_from_the_learned_potentials": {"cell_angstrom": [10.5, 10.5, 29.0], "elements": "O Si Si Si O O O Si O O O O O O O Si O O Si Si O O Si O O Si O O Si O Si O Si O Si O O O Si O O O O O Si Si O O O Si O O O O Si O O Si O O O O O Si O Si O Si Si Si O O O O O Hf O Hf O O Hf Hf Hf Hf Hf O O O Hf O O O O Hf O Hf O O O O O O O O O O O O O Hf O Hf Hf O Hf Hf O O O O Hf Hf O O O Hf O O Hf O Hf Hf Hf O O O Hf O O O O Hf O O Sn Sn O Sr O Sn O Sn O Sn O Sn O O O O O Sr O O O O", "tags": "1110101001101010110001001000111010000111111011110110101010000101001110101111211111112121212222212212122212221221222111112111222111222211221221211111111111111111111111", "positions_angstrom": [[2.898, 5.192, 17.899], [6.293, 8.475, 10.31], [1.831, 10.241, 14.065], [6.634, 8.382, 7.359], [7.04, 5.284, 18.036], [3.826, 2.789, 8.674], [8.267, 6.685, 9.669], [9.465, 2.589, 8.127], [0.504, 2.255, 7.663], [8.977, 10.214, 12.906], [9.515, 9.026, 10.348], [0.215, 10.23, 7.62], [4.441, 7.812, 13.985], [9.564, 5.928, 5.94], [5.242, 9.624, 10.78], [0.152, 10.073, 5.985], [1.145, 2.178, 11.959], [7.52, 4.6, 10.989], [8.408, 1.641, 5.69], [4.251, 2.934, 7.134], [5.741, 6.997, 7.361], [7.389, 8.43, 11.536], [5.97, 5.375, 7.282], [7.142, 5.053, 6.218], [5.844, 6.843, 10.34], [5.689, 0.572, 5.952], [8.088, 7.968, 6.816], [10.138, 7.206, 8.25], [1.772, 0.848, 11.288], [2.043, 5.409, 12.134], [7.025, 5.704, 9.933], [8.391, 1.663, 7.325], [4.143, 2.46, 10.221], [6.766, 9.087, 8.801], [2.854, 0.858, 5.998], [1.548, 0.157, 5.326], [4.211, 0.313, 5.282], [1.083, 0.633, 9.833], [9.688, 7.484, 9.784], [8.388, 2.616, 12.272], [3.81, 3.76, 11.104], [8.38, 0.028, 16.733], [3.304, 1.213, 10.887], [4.683, 4.481, 6.835], [8.473, 9.655, 11.456], [5.866, 7.627, 14.748], [5.83, 0.77, 12.841], [10.055, 4.543, 11.687], [3.076, 2.492, 6.073], [0.104, 3.557, 15.297], [0.23, 6.853, 10.834], [6.43, 4.784, 8.718], [0.408, 0.19, 14.795], [9.149, 4.119, 7.73], [10.445, 6.487, 15.126], [2.651, 0.53, 7.608], [2.057, 8.814, 14.817], [9.586, 7.378, 6.716], [9.504, 0.503, 5.292], [8.792, 3.213, 5.291], [6.974, 1.133, 5.101], [5.633, 1.86, 10.357], [6.045, 9.573, 6.446], [5.984, 0.548, 11.246], [5.433, 1.809, 6.989], [8.686, 4.574, 6.236], [9.257, 2.744, 9.762], [8.851, 3.594, 11.122], [0.478, 5.835, 12.07], [1.196, 0.878, 8.242], [7.567, 0.355, 10.843], [10.424, 8.464, 5.819], [6.303, 0.128, 18.59], [4.589, 2.893, 16.274], [1.405, 2.583, 20.252], [8.482, 6.477, 18.661], [10.184, 1.224, 22.083], [3.248, 4.1, 19.749], [4.946, 8.349, 20.119], [10.082, 5.251, 18.223], [4.86, 1.64, 18.015], [10.141, 3.894, 19.783], [10.31, 9.159, 19.732], [6.828, 9.092, 19.806], [6.684, 5.003, 23.472], [4.928, 5.097, 19.926], [4.936, 8.955, 23.836], [4.974, 2.526, 20.024], [4.936, 7.587, 22.366], [3.047, 2.667, 18.239], [3.18, 3.752, 21.886], [6.684, 6.47, 22.077], [10.188, 3.752, 21.889], [10.184, 5.001, 23.475], [3.182, 1.223, 22.081], [6.512, 9.487, 16.656], [4.931, 3.706, 23.837], [1.437, 8.951, 23.838], [7.242, 8.158, 18.08], [10.183, 6.471, 22.082], [8.318, 2.596, 20.215], [1.436, 3.705, 23.849], [1.433, 0.894, 23.898], [8.434, 0.898, 23.897], [3.552, 5.61, 15.166], [8.43, 6.149, 23.896], [6.691, 3.75, 21.889], [4.935, 0.896, 23.89], [1.418, 5.096, 19.963], [4.935, 2.337, 22.365], [6.692, 9.0, 21.883], [1.52, 1.324, 18.677], [1.434, 7.586, 22.363], [1.433, 6.148, 23.896], [8.435, 7.588, 22.364], [1.318, 6.446, 18.393], [3.434, 0.213, 18.572], [9.523, 7.773, 15.552], [8.433, 5.119, 20.174], [1.456, 7.762, 20.145], [10.184, 10.248, 23.469], [3.102, 9.021, 19.603], [1.432, 10.352, 20.094], [5.208, 7.858, 16.324], [3.186, 6.472, 22.081], [6.686, 10.252, 23.468], [10.186, 9.001, 21.882], [8.626, 10.312, 19.739], [6.631, 4.068, 19.693], [8.461, 7.821, 20.283], [1.433, 2.339, 22.372], [8.436, 2.341, 22.37], [3.183, 10.248, 23.468], [8.439, 3.706, 23.847], [1.109, 3.209, 16.568], [2.756, 7.961, 17.869], [3.183, 5.0, 23.473], [6.688, 1.222, 22.078], [10.137, 7.798, 18.24], [4.936, 6.148, 23.899], [8.438, 8.955, 23.839], [3.207, 7.491, 15.769], [3.183, 9.0, 21.881], [2.992, 0.83, 14.352], [8.304, 1.399, 13.745], [10.106, 9.543, 16.2], [1.289, 3.861, 14.241], [7.103, 4.301, 15.827], [5.149, 0.407, 16.266], [4.859, 1.571, 14.515], [6.816, 2.064, 14.84], [2.424, 3.49, 12.628], [0.119, 6.534, 13.506], [2.932, 4.046, 16.215], [4.068, 3.303, 13.742], [8.276, 1.348, 18.517], [1.25, 6.536, 16.128], [6.886, 8.904, 14.799], [9.748, 5.007, 15.451], [0.438, 10.212, 17.849], [9.417, 2.51, 15.03], [4.657, 5.707, 12.745], [6.48, 6.193, 14.427], [6.801, 2.639, 18.011], [10.096, 2.233, 18.448], [1.662, 10.16, 12.405]]}, "structure_after_r2SCAN": {"cell_angstrom": [10.5, 10.5, 29.0], "elements": "O Si Si Si O O O Si O O O O O O O Si O O Si Si O O Si O O Si O O Si O Si O Si O Si O O O Si O O O O O Si Si O O O Si O O O O Si O O Si O O O O O Si O Si O Si Si Si O O O O O Hf O Hf O O Hf Hf Hf Hf Hf O O O Hf O O O O Hf O Hf O O O O O O O O O O O O O Hf O Hf Hf O Hf Hf O O O O Hf Hf O O O Hf O O Hf O Hf Hf Hf O O O Hf O O O O Hf O O Sn Sn O Sr O Sn O Sn O Sn O Sn O O O O O Sr O O O O", "tags": "1110101001101010110001001000111010000111111011110110101010000101001110101111211111112121212222212212122212221221222111112111222111222211221221211111111111111111111111", "positions_angstrom": [[3.312, 5.287, 17.54], [6.36, 8.405, 10.298], [1.911, 10.424, 13.949], [6.634, 8.382, 7.359], [7.449, 5.294, 17.608], [3.826, 2.789, 8.674], [8.374, 6.577, 9.763], [9.465, 2.589, 8.127], [0.504, 2.255, 7.663], [9.222, 10.124, 12.803], [9.501, 9.017, 10.272], [0.215, 10.23, 7.62], [4.548, 7.961, 13.704], [9.564, 5.928, 5.94], [5.273, 9.508, 10.761], [0.152, 10.073, 5.985], [1.268, 2.093, 11.862], [7.56, 4.436, 10.985], [8.408, 1.641, 5.69], [4.251, 2.934, 7.134], [5.741, 6.997, 7.361], [7.451, 8.384, 11.521], [5.97, 5.375, 7.282], [7.142, 5.053, 6.218], [5.94, 6.769, 10.343], [5.689, 0.572, 5.952], [8.088, 7.968, 6.816], [10.138, 7.206, 8.25], [1.87, 0.768, 11.178], [2.199, 5.348, 11.838], [7.118, 5.605, 9.956], [8.391, 1.663, 7.325], [4.248, 2.345, 10.147], [6.766, 9.087, 8.801], [2.854, 0.858, 5.998], [1.548, 0.157, 5.326], [4.211, 0.313, 5.282], [1.058, 0.554, 9.808], [9.743, 7.481, 9.773], [8.826, 2.622, 12.404], [4.04, 3.564, 11.182], [8.75, 0.037, 16.343], [3.361, 1.091, 10.677], [4.683, 4.481, 6.835], [8.528, 9.619, 11.447], [6.033, 7.699, 14.382], [5.408, 0.823, 12.603], [10.154, 4.628, 11.383], [3.076, 2.492, 6.073], [0.293, 3.725, 15.138], [0.432, 6.948, 10.707], [6.43, 4.784, 8.718], [0.417, 0.409, 14.55], [9.149, 4.119, 7.73], [10.651, 6.567, 14.864], [2.651, 0.53, 7.608], [1.984, 9.044, 14.87], [9.586, 7.378, 6.716], [9.504, 0.503, 5.292], [8.792, 3.213, 5.291], [6.974, 1.133, 5.101], [5.717, 1.703, 10.118], [6.045, 9.573, 6.446], [5.961, 0.473, 11.156], [5.433, 1.809, 6.989], [8.686, 4.574, 6.236], [9.275, 2.654, 9.752], [8.978, 3.533, 11.113], [0.644, 5.827, 11.848], [1.196, 0.878, 8.242], [7.575, 0.337, 10.971], [10.424, 8.464, 5.819], [6.655, 0.138, 18.219], [5.133, 3.006, 16.021], [1.829, 2.65, 19.867], [8.847, 6.529, 18.211], [10.579, 1.264, 21.68], [3.653, 4.157, 19.364], [5.333, 8.373, 19.731], [10.496, 5.359, 17.89], [5.279, 1.676, 17.72], [10.543, 3.968, 19.405], [10.695, 9.239, 19.361], [7.214, 9.12, 19.399], [7.079, 5.043, 23.068], [5.349, 5.121, 19.532], [5.331, 8.995, 23.432], [5.352, 2.564, 19.656], [5.331, 7.627, 21.962], [3.44, 2.73, 17.81], [3.575, 3.793, 21.482], [7.079, 6.511, 21.674], [10.583, 3.793, 21.485], [10.579, 5.042, 23.071], [3.577, 1.264, 21.677], [6.837, 9.532, 16.263], [5.326, 3.746, 23.433], [1.832, 8.992, 23.434], [7.585, 8.188, 17.661], [10.578, 6.512, 21.678], [8.743, 2.643, 19.812], [1.831, 3.745, 23.445], [1.828, 0.935, 23.495], [8.829, 0.938, 23.494], [3.734, 5.75, 14.86], [8.826, 6.19, 23.492], [7.086, 3.791, 21.485], [5.33, 0.936, 23.487], [1.833, 5.154, 19.605], [5.33, 2.377, 21.961], [7.087, 9.04, 21.479], [1.949, 1.366, 18.339], [1.829, 7.627, 21.959], [1.828, 6.188, 23.492], [8.83, 7.629, 21.96], [1.716, 6.497, 18.039], [3.834, 0.286, 18.315], [9.679, 7.823, 15.225], [8.808, 5.188, 19.758], [1.811, 7.816, 19.755], [10.579, 10.289, 23.065], [3.49, 9.076, 19.265], [1.812, 10.411, 19.767], [5.469, 7.91, 15.984], [3.581, 6.513, 21.678], [7.082, 10.292, 23.064], [10.581, 9.041, 21.478], [9.005, 10.373, 19.309], [7.058, 4.11, 19.294], [8.867, 7.867, 19.857], [1.828, 2.38, 21.968], [8.831, 2.381, 21.966], [3.578, 10.288, 23.064], [8.834, 3.747, 23.443], [1.531, 3.449, 16.171], [3.096, 8.06, 17.519], [3.578, 5.041, 23.069], [7.083, 1.263, 21.674], [10.513, 7.956, 17.769], [5.331, 6.189, 23.495], [8.833, 8.995, 23.435], [3.439, 7.614, 15.468], [3.578, 9.04, 21.477], [3.092, 0.92, 14.354], [8.935, 1.31, 13.853], [10.52, 9.432, 15.974], [1.029, 3.938, 13.748], [7.41, 4.246, 15.383], [5.35, 0.383, 16.007], [5.07, 1.58, 14.363], [7.117, 1.824, 14.521], [2.476, 3.467, 12.505], [0.356, 6.573, 13.267], [3.412, 4.085, 15.884], [3.944, 3.346, 13.869], [8.749, 1.408, 18.062], [1.489, 6.659, 15.818], [7.06, 8.965, 14.387], [9.921, 5.157, 15.299], [0.806, 10.349, 17.518], [9.562, 2.676, 15.234], [4.676, 5.774, 12.477], [6.573, 6.247, 14.024], [7.223, 2.639, 17.658], [10.537, 2.339, 18.065], [1.844, 10.121, 12.335]]}, "run_times": ["melt and quench of 2 cells with the learned potential PET-MAD, 64 runs (166 atoms): 2,169 to 5,450 s each on 4 vCPUs (AMD EPYC, Intel Xeon).", "r²SCAN relaxation, 127 runs (166 atoms): 110 to 1,096 s each on 16 vCPUs (AMD EPYC, Intel Xeon).", "HSE06 single point, 4 runs (166 atoms): 696 to 1,161 s each on 16 vCPUs (Intel Xeon)."]}